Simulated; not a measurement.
{"series": "The antiphase boundary on (1 1 0) in zinc-blende ZnTe, by normal strain", "what_changes": "the normal strain", "about": "These values are gathered from the members' own records, and the series may have further members that aren't given here. A pair of members is compared in the methods that have both. The methods disagree on it if two put it in opposite orders, each by more than any stated margin, and it's otherwise too close to tell if one is within that margin. Signs are counted likewise. A percentage is null where the mean size is within the margin. Agreement between methods doesn't show that they're right.", "quantities": [{"quantity": "the fault's energy, in mJ/m²", "methods_and_checks": [{"for": ["−3% of normal strain", "+3% of normal strain"], "about": "r²SCAN relaxed a member in the DFT code, with plane waves and PAW, and any other functional is a single point on that structure, scaled to its own volume but for HSE06 and TASK. The strain lies along the normal, with the plane's lattice held, and the crystal free to shear. Every functional's energy is at r²SCAN's constant normal stress, and counts the work done against that, which is most of the strain's effect, so their agreement on it says little. Boundaries of this sort haven't been checked against measurements. The effect of strain or of carriers hasn't been checked against measurements."}, {"for": ["none"], "about": "r²SCAN relaxed a member in the DFT code, with plane waves and PAW, and any other functional is a single point on that structure, scaled to its own volume but for HSE06 and TASK. Boundaries of this sort haven't been checked against measurements."}], "members": [{"member": "−3% of normal strain", "note": "This boundary is only metastable. In the neutral, unstrained crystal its r²SCAN energy exceeds that of two free faces on its plane.", "r2SCAN": 1225.0, "HSE06": 1281.0, "PBEsol": 1113.0, "LDA": 1149.0}, {"member": "none", "note": "This boundary is only metastable. In the neutral, unstrained crystal its r²SCAN energy exceeds that of two free faces on its plane.", "r2SCAN": 1190.0, "HSE06": 1243.0, "PBEsol": 1084.0, "LDA": 1121.0}, {"member": "+3% of normal strain", "note": "This boundary is only metastable. In the neutral, unstrained crystal its r²SCAN energy exceeds that of two free faces on its plane.", "r2SCAN": 1155.0, "HSE06": 1204.0, "PBEsol": 1052.0, "LDA": 1093.0}], "agreement": {"margin": 2.0, "all methods": {"on_each_member's_sign": {"agree": 3, "disagree": 0}, "on_each_pair's_order": {"agree": 3, "disagree": 0}}, "HSE06 against r2SCAN": {"on_each_member's_sign": {"agree": 3, "disagree": 0}, "on_each_pair's_order": {"agree": 3, "disagree": 0}, "mean_difference": 52.7, "mean_absolute_difference_as_percent_of_the_mean_size": 4.4, "mean_absolute_difference_in_changes_between_members_as_percent_of_their_mean_size": 10.0}, "PBEsol against r2SCAN": {"on_each_member's_sign": {"agree": 3, "disagree": 0}, "on_each_pair's_order": {"agree": 3, "disagree": 0}, "mean_difference": -107.0, "mean_absolute_difference_as_percent_of_the_mean_size": 9.0, "mean_absolute_difference_in_changes_between_members_as_percent_of_their_mean_size": 12.9}, "LDA against r2SCAN": {"on_each_member's_sign": {"agree": 3, "disagree": 0}, "on_each_pair's_order": {"agree": 3, "disagree": 0}, "mean_difference": -69.0, "mean_absolute_difference_as_percent_of_the_mean_size": 5.8, "mean_absolute_difference_in_changes_between_members_as_percent_of_their_mean_size": 20.0}}}, {"quantity": "the narrowing of the gap in the repeated cell, in eV", "methods_and_checks": [{"for": ["−3% of normal strain", "+3% of normal strain"], "about": "Repeating the fault confines an edge that it doesn't bind, which lessens a narrowing or makes it negative. A lone fault has no such part. r²SCAN relaxed a member in the DFT code, with plane waves and PAW, and any other functional is a single point on that structure, scaled to its own volume but for HSE06 and TASK. Against 12 measured falls of an exciton's energy at stacking faults, HSE06's narrowing had a median error of 23% (0.03 eV). It was within 15% for six of seven faults in 4H-SiC and 78% too large for the (4,1) fault, and 31 to 52% too small in GaN, ZnO and GaAs. Other boundaries' levels weren't checked. Cells half as long again moved five narrowings by 0.02 eV (14%) on average, and more than doubled 3C-SiC's, which is polar. The effect of strain or of carriers hasn't been checked against measurements."}, {"for": ["none"], "about": "Repeating the fault confines an edge that it doesn't bind, which lessens a narrowing or makes it negative. A lone fault has no such part. r²SCAN relaxed a member in the DFT code, with plane waves and PAW, and any other functional is a single point on that structure, scaled to its own volume but for HSE06 and TASK. Against 12 measured falls of an exciton's energy at stacking faults, HSE06's narrowing had a median error of 23% (0.03 eV). It was within 15% for six of seven faults in 4H-SiC and 78% too large for the (4,1) fault, and 31 to 52% too small in GaN, ZnO and GaAs. Other boundaries' levels weren't checked. Cells half as long again moved five narrowings by 0.02 eV (14%) on average, and more than doubled 3C-SiC's, which is polar."}], "members": [{"member": "−3% of normal strain", "note": "This boundary is only metastable. In the neutral, unstrained crystal its r²SCAN energy exceeds that of two free faces on its plane.", "HSE06": 1.035, "r2SCAN": 0.979, "TASK": 1.557}, {"member": "none", "note": "This boundary is only metastable. In the neutral, unstrained crystal its r²SCAN energy exceeds that of two free faces on its plane.", "HSE06": 1.087, "r2SCAN": 1.038, "TASK": 1.602}, {"member": "+3% of normal strain", "note": "This boundary is only metastable. In the neutral, unstrained crystal its r²SCAN energy exceeds that of two free faces on its plane.", "HSE06": 0.955, "r2SCAN": 0.913, "TASK": 1.447}], "agreement": {"margin": 0.01, "all methods": {"on_each_member's_sign": {"agree": 3, "disagree": 0}, "on_each_pair's_order": {"agree": 3, "disagree": 0}}, "r2SCAN against HSE06": {"on_each_member's_sign": {"agree": 3, "disagree": 0}, "on_each_pair's_order": {"agree": 3, "disagree": 0}, "mean_difference": -0.049, "mean_absolute_difference_as_percent_of_the_mean_size": 4.8, "mean_absolute_difference_in_changes_between_members_as_percent_of_their_mean_size": 10.6}, "TASK against HSE06": {"on_each_member's_sign": {"agree": 3, "disagree": 0}, "on_each_pair's_order": {"agree": 3, "disagree": 0}, "mean_difference": 0.51, "mean_absolute_difference_as_percent_of_the_mean_size": 49.7, "mean_absolute_difference_in_changes_between_members_as_percent_of_their_mean_size": 22.7}}}]}